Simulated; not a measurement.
{"formula": "NaCuZrS3", "space_group": "Cmcm", "property": "point defect", "of": {"defect": "Tb on Na's site"}, "method": {"name": "HSE06 supercell at one k-point, with the atoms held where r²SCAN left them after a search in PBEsol, and corrected for its size, with the 4f electrons of Tb held in the core, as many as Tb³⁺ has", "program": "VASP 6.6.1, with our DFT code for the band gap and the permittivities, and pydefect 0.10.1 for the correction", "known_error": "This sort of defect wasn't checked systematically, but donors' levels deeper than 0.1 eV were 0.3 eV from measured ones on average, and anion vacancies' 0.5 eV; any level at which the 4f shell of Tb gains or loses an electron is missing, and so is any charge that needs one."}, "notes": ["Charges from +2 to 0 were calculated, in a supercell of 60 atoms whose images lie 9.8 Å apart. There, at one mean-value k-point, away from Γ, VASP relaxed ten defect structures with PBEsol, and then, with r²SCAN, the best at each charge that the defect held. A relaxation stops, often at its first step in the second functional, once it is predicted to gain under 4 meV more in the first or 8 meV in the second, and that gain is counted. One that runs out of steps may have up to 50 meV left. The size correction (after Kumagai and Oba) uses a static permittivity of 10 to 69 by axis.", "The 4f electrons of Tb are held in the core, so any band edge, level or trapping that they would bring is left out.", "Only the nearest neighbours are listed, so longer bonds may be left out.", "The remaining notes are on the crystal's structure and ground state.", "r²SCAN puts Cu's and Ag's filled d levels too high, so such a compound's gap is typically 0.6 to 1.1 eV too narrow, and can close."], "caution": "Some of these results are doubtful; see the notes after them.", "structure": {"cell": {"a": 3.704, "b": 12.969, "c": 9.782}, "sites": [["Na", "4c", 0, 0.2501, 0.25], ["Cu", "4c", 0, 0.5302, 0.25], ["Zr", "4a", 0, 0, 0], ["S", "4c", 0, 0.9229, 0.25], ["S", "8f", 0, 0.3693, 0.5604]], "relaxed_in": "r²SCAN", "starting_structure": "a calculated one from the Materials Project"}, "values": {"host_band_gap_eV": 1.4, "stable_charges": [2, 1, 0], "further_charges_may_be_stable": true, "transition_levels": [{"charges": "+2/+1", "above_valence_band_eV": null, "below_conduction_band_eV": null}, {"charges": "+1/0", "above_valence_band_eV": null, "below_conduction_band_eV": null}]}, "ground_state": {"method": "r²SCAN", "program": "our DFT code", "energy_above_hull_meV_per_atom": 0, "magnetic_order": "none"}, "notes_on_the_results": {"notes": ["VASP then ran HSE06 on two of the defect's structures and on the perfect cell, with the atoms held. Those are the states that were stable in r²SCAN or might become so, and the hybrid hasn't tested any other charge. The valence-band top is the perfect cell's highest level, moved by r²SCAN's step from its k-point to the true top, and the gap of 1.4 eV is HSE06's by our DFT code.", "A carrier is widely spread in the hybrid. In so small a cell its exchange with itself and the size correction then make its level too deep, so that isn't settled.", "As the Fermi level rises through the gap, the defect's charge goes from +2 to +1, then 0. (+2/+1) isn't settled, and came out 1.35 eV above the valence-band top and 0.06 eV below the conduction-band bottom. (+1/0) isn't settled: at a charge of 0, a further electron may well be held like the one before it, but this method can't show by how much. It isn't known whether the defect can turn negative.", "Counting from the valence-band top, the study from r²SCAN's energies, in the same gap, has (+2/+1) at 1.20 eV; (+1/0) not settled. That study's energy at a charge of +1 isn't plain r²SCAN's, whose self-interaction tends to spread a carrier. The trapped electron's energy is taken from its orbital, as calculated in the same structure without that carrier. Not all of that study's levels are settled.", "At a charge of +2, it has 8 S at 2.86 to 3.38 Å and 2 Cu at 3.31 Å, where Na had 8 S at 2.91 to 3.41 Å and 2 Cu at 3.40 Å. At a charge of +1, with one unpaired electron and 61% of the atoms' spin on two Zr, it has 8 S at 2.83 to 3.46 Å and 2 Cu at 3.30 Å, where Na had 8 S at 2.91 to 3.41 Å and 2 Cu at 3.40 Å.", "At a charge of +1 a carrier has a wide orbital, which in so small a cell gains up to 0.11 eV too much by exchange with itself, so it may be bound that much less."]}, "run_times": {"this_property": ["Our DFT code, r²SCAN single point (12 atoms, 48 k-points): 5 s on 4 vCPUs (AMD EPYC).", "Our DFT code, HSE06 single point with band energies (12 atoms, 96 k-points, bands at 1 k-point): 95 s on 16 vCPUs (AMD EPYC).", "Our DFT code, r²SCAN single point with band energies (12 atoms, 96 k-points, bands at 4 k-points): 12 s on 4 vCPUs (AMD EPYC).", "Our DFT code, r²SCAN DFPT Γ-point phonons, permittivity and Born charges with their ground state (12 atoms, 120 k-points, 675-point k-mesh for the density and further k-points of its own for the field's response): 2.2 min on 16 vCPUs (AMD EPYC).", "pydefect, finite-size charge corrections, 14 runs: 3 to 13 s each on 4 vCPUs (AMD EPYC), summing to 70 s.", "Its runs, timed or not, include those on the perfect crystal, and the semilocal search for the defect's structures."]}}